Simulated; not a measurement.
{"title": "Na dissolved in WSi₂", "series": ["Guests in WSi₂, between the sites", "Guests in WSi₂, on the Si site", "Guests in WSi₂, on the W site", "Na in silicides, between the sites", "Na in silicides, on a metal's site", "Na in silicides, on a non-metal's site"], "method": "Plane-wave PAW DFT in our DFT code, in a neutral periodic cell of the ideal crystal, of fixed size, at 0 K, with no zero-point energy or spin–orbit coupling. The learned potential PET-OMat-S 1.0 proposed starting structures, and gives none of the values. r²SCAN relaxed them with quicker settings: a 2×2×2 k-mesh, a smearing of 0.2 eV, coarser grids, larger cores for a host's late metals, and plane waves that fade out around 390 eV. r²SCAN's energies are single points at those structures, on a 5×5×5 mesh (interpolated from a coarser one) with that cutoff at 390 eV and a search for lower electronic and magnetic states, and are extrapolated from a smearing of 0.1 eV to none. PBEsol, RPBE and optB86b-vdW gave single points on the coarse mesh, with spin only where r²SCAN has moments and with those structures stretched to each one's own lattice, and take r²SCAN's correction for the mesh.", "definitions": "A solution energy is that of putting one guest atom in the crystal, and is positive where that costs energy. The guest comes from body-centred cubic Na. A removed host atom goes to a reservoir at either of two limits. Each is where the host meets that pure element (body-centred cubic W; diamond-cubic Si) or, if that comes first, where the other element's vacancies cost nothing. Each method has its own limits, which are named as in r²SCAN. These are outer bounds, which ignore antisites, the host's other compounds and any that the guest would form. A relaxation volume is by how much the defect would swell the crystal at a fixed shape (which the bulk modulus also assumes), from the cell's pressure. The strain energy is roughly what that swelling would take off the solution energy, and hasn't been taken off. A route's highest saddle includes the making of any vacancy, and so is its activation energy in equilibrium, along its easiest direction. Routes and sites that aren't listed aren't compared, and may be lower.", "known_errors": "These solution energies haven't been checked against measurements. Interstitials' barriers in compounds haven't been checked against measurements. In compounds, activation energies were on average 51% off the measured ones, and 9 of 10 were too high. That misses our mark for the values. In tests, a final mesh 1.6 times as dense moved 9 solution energies by 0.03 eV on average (0.9% of their size, and 0.06 eV at most). Cells of twice the size moved 15 solution energies by 0.05 eV on average (1.4% of their size, and 0.19 eV at most). VASP in our DFT code's place moved 9 solution energies by 0.01 eV on average (0.3% of their size, and 0.03 eV at most).", "doubts": ["Some of these results are doubtful; see the notes after them."], "host": {"name": "WSi₂", "structure": "tetragonal MoSi₂ type", "space_group": "I4/mmm (139)", "r²SCAN lattice constants, Å": [3.212, 3.212, 7.804], "r²SCAN bulk modulus, GPa": 234, "supercell": "192 sites, at least 15.03 Å from their images", "formation energy, eV per atom": {"r²SCAN": -0.31, "PBEsol": -0.45, "RPBE": -0.3, "optB86b-vdW": -0.31}, "r²SCAN mean Bader charges, e": {"W": 0.09, "Si": -0.04}, "r²SCAN chemical potentials, in eV from the pure elements'": {"W-rich": {"W": 0.0, "Si": -0.47}, "Si-rich": {"W": -0.94, "Si": 0.0}}}, "sites": {"on the W site": {"solution energy, eV": {"against pure W": {"r²SCAN": 4.34, "PBEsol": 4.21, "RPBE": 4.12, "optB86b-vdW": 3.91}, "W-rich": {"r²SCAN": 4.34, "PBEsol": 4.21, "RPBE": 4.12, "optB86b-vdW": 3.91}, "Si-rich": {"r²SCAN": 3.41, "PBEsol": 2.87, "RPBE": 3.21, "optB86b-vdW": 2.99}}, "agreement": "r²SCAN, PBEsol, RPBE and optB86b-vdW put its value against pure W from 3.91 to 4.34 eV, a spread of 10% of r²SCAN's value.", "in r²SCAN": {"guest's nearest atoms' distances, Å": {"Si": [2.66, 2.66, 2.66, 2.66, 2.67, 2.67, 2.67, 2.67, 2.67, 2.67], "W": [3.2, 3.2, 3.21, 3.21]}, "guest's Bader charge, e": 0.75, "guest's Bader volume, Å³": 6.1, "guest's moment, μB": 0.0, "relaxation volume, Å³": 6.7, "those distances in the perfect crystal, Å": {"Si": [2.61, 2.61, 2.61, 2.61, 2.61, 2.61, 2.61, 2.61, 2.61, 2.61], "W": [3.21, 3.21, 3.21, 3.21]}, "guest's distance from the site, Å": 0.0, "largest move of a host atom, Å": 0.06, "strain energy of the fixed cell, eV": 0.01, "atoms around the guest (x y z from it, Å)": "Si 0.00 0.00 2.66; Si 0.00 0.00 -2.66; Si -1.65 -1.65 1.29; Si -1.65 -1.65 -1.29; Si 1.65 -1.65 1.29; Si 1.65 -1.65 -1.29; Si 1.65 1.65 1.29; Si -1.65 1.65 1.29; Si 1.65 1.65 -1.29; Si -1.65 1.65 -1.29; W -3.20 0.00 0.00; W 0.00 -3.20 0.00; W 0.00 3.21 0.00; W 3.21 0.00 0.00"}}, "on the Si site": {"solution energy, eV": {"against pure Si": {"r²SCAN": 3.31, "PBEsol": 3.6, "RPBE": 3.36, "optB86b-vdW": 3.14}, "W-rich": {"r²SCAN": 2.85, "PBEsol": 2.93, "RPBE": 2.9, "optB86b-vdW": 2.68}, "Si-rich": {"r²SCAN": 3.31, "PBEsol": 3.6, "RPBE": 3.36, "optB86b-vdW": 3.14}}, "agreement": "r²SCAN, PBEsol, RPBE and optB86b-vdW put its value against pure Si from 3.14 to 3.60 eV, a spread of 14% of r²SCAN's value.", "in r²SCAN": {"guest's nearest atoms' distances, Å": {"Si": [2.58, 2.62, 2.62, 2.62, 2.62, 3.14, 3.14, 3.15, 3.15], "W": [2.71, 2.73, 2.74, 2.74, 2.74]}, "guest's Bader charge, e": 0.72, "guest's Bader volume, Å³": 5.9, "guest's moment, μB": 0.0, "relaxation volume, Å³": 6.4, "those distances in the perfect crystal, Å": {"Si": [2.58, 2.63, 2.63, 2.63, 2.63, 3.21, 3.21, 3.21, 3.21], "W": [2.61, 2.61, 2.61, 2.61, 2.61]}, "guest's distance from the site, Å": 0.03, "largest move of a host atom, Å": 0.12, "strain energy of the fixed cell, eV": 0.01, "atoms around the guest (x y z from it, Å)": "Si 0.00 0.00 2.58; Si -1.60 -1.60 -1.32; Si -1.60 1.60 -1.32; Si 1.60 -1.60 -1.32; Si 1.60 1.60 -1.32; W 0.00 0.00 -2.71; W -1.67 -1.67 1.38; W -1.67 1.67 1.38; W 1.67 -1.67 1.38; W 1.67 1.67 1.38; Si -3.14 0.00 0.04; Si 0.00 -3.14 0.04; Si 0.00 3.15 0.04; Si 3.15 0.00 0.04"}}, "added, as an interstitial": {"solution energy, eV": {"r²SCAN": 8.14, "PBEsol": 8.24, "RPBE": 8.06, "optB86b-vdW": 7.77}, "agreement": "r²SCAN, PBEsol, RPBE and optB86b-vdW put it from 7.77 to 8.24 eV, a spread of 6% of r²SCAN's value.", "in r²SCAN": {"form": "The guest is on a site of Si, 0.52 Å from its centre. An atom of Si (2.2 Å from the guest) lies off the sites, 2.16 Å from an atom of Si.", "guest's nearest atoms' distances, Å": {"Si": [2.22, 2.48, 2.48, 2.58, 2.69], "W": [2.5, 2.5, 2.76]}, "guest's moment, μB": 0.0, "relaxation volume, Å³": 22.8, "atoms around the guest (x y z from it, Å)": "Si 0.00 -2.12 0.65; Si -1.69 1.16 1.39; Si 1.69 1.16 1.39; W -1.72 1.20 -1.37; W 1.72 1.20 -1.37; Si 0.00 -0.49 -2.53; Si 0.00 2.69 -0.01; W 0.00 -0.56 2.70; W -1.64 -2.17 -1.27; W 1.65 -2.17 -1.27; Si -2.03 -2.08 1.39; Si 2.03 -2.08 1.39; Si -3.20 -0.45 -0.03; Si 3.21 -0.44 -0.03", "strain energy of the fixed cell, eV": 0.15}}}, "compared": {"W-rich": {"lowest of these sites": {"r²SCAN": "Si site", "PBEsol": "Si site", "RPBE": "Si site", "optB86b-vdW": "Si site"}, "each route's highest saddle over the guest on its lowest site, eV": {"as an interstitial": {"r²SCAN": 7.49, "PBEsol": 7.58, "RPBE": 7.23, "optB86b-vdW": 7.22}, "by Si vacancies": {"r²SCAN": 2.71, "PBEsol": 2.6, "RPBE": 2.27, "optB86b-vdW": 2.4}}, "lowest of these routes": {"r²SCAN": "by Si vacancies", "PBEsol": "by Si vacancies", "RPBE": "by Si vacancies", "optB86b-vdW": "by Si vacancies"}}, "Si-rich": {"lowest of these sites": {"r²SCAN": "Si site", "PBEsol": "W site", "RPBE": "W site", "optB86b-vdW": "W site"}, "each route's highest saddle over the guest on its lowest site, eV": {"as an interstitial": {"r²SCAN": 7.03, "PBEsol": 7.64, "RPBE": 6.91, "optB86b-vdW": 6.91}, "by Si vacancies": {"r²SCAN": 3.17, "PBEsol": 3.99, "RPBE": 2.87, "optB86b-vdW": 3.01}}, "lowest of these routes": {"r²SCAN": "by Si vacancies", "PBEsol": "by Si vacancies", "RPBE": "by Si vacancies", "optB86b-vdW": "by Si vacancies"}}}, "notes_on_the_results": {"doubts": ["In r²SCAN the guest and a vacancy on the Si sites still repel by 0.48 eV when 4.54 Å apart. If that comes from the cell's size, that site's solution, binding and activation energies are off by up to as much.", "The route as an interstitial has doubts, which its own record lists.", "The route by Si vacancies has doubts, which its own record lists."]}, "run_times": ["r²SCAN relaxation of the perfect supercell, in our DFT code (192 atoms): 130 s on 16 vCPUs (AMD EPYC).", "r²SCAN single points at the full cutoff, on the fine mesh with a search for lower electronic states, and on the coarse mesh, in our DFT code, 6 runs (192 to 193 atoms): 602 to 4,371 s each on 32 vCPUs (AMD EPYC, Intel Xeon).", "single points in PBEsol, RPBE, optB86b-vdW, in our DFT code, 4 runs (192 to 193 atoms): 189 to 942 s each on 8 vCPUs (AMD EPYC, Intel Xeon).", "relaxations of a reference crystal or molecule in each functional, in our DFT code, 8 runs (1 to 8 atoms): 4 to 53 s each on 8 vCPUs (AMD EPYC).", "a search for single sites' forms with the learned potential PET-OMat-S 1.0, which only proposes structures, 2 runs (192 atoms): 48 s each on 4 vCPUs (AMD EPYC).", "r²SCAN relaxations of one site, in our DFT code, 2 runs (192 atoms): 150 to 188 s each on 8 vCPUs (AMD EPYC).", "a search for forms and paths with the learned potential PET-OMat-S 1.0, which only proposes structures (193 atoms): 814 s on 8 vCPUs (AMD EPYC).", "a stretch of the search for the lowest path, which is many r²SCAN relaxations and elastic bands, in our DFT code, 2 runs (193 atoms): 1,180 to 2,811 s each on 16 vCPUs (AMD EPYC, Intel Xeon)."]}